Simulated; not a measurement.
{"property": "how strain changes a point defect's energies", "host": "B2 NiAl", "formula": "NiAl", "defect": "Ti on a site of Al", "symbol": "Ti_Al", "method": "Plane-wave PAW DFT, in a supercell of 128 sites with 6×6×6 k-points, Methfessel–Paxton smearing of 0.2 eV and the defect's own symmetry, at 0 K and without vibrations, dispersion or spin–orbit coupling. It started on that site and was rattled and relaxed, and no other site was searched. PBEsol relaxed the atoms to 0.005 eV/Å without strain, and to 0.01 at each strain of the series. r²SCAN and RPBE each moved the atoms again, without strain. Each method has its own lattice and elastic constants, and its cutoff's middle is 390 eV in PBEsol, 570 eV in r²SCAN and 390 eV in RPBE. Each relaxed cell was searched for lower electronic states of that symmetry. A strained one starts from the unstrained structure and magnetic order, so another form may come lower under strain. Dipoles come from the stress less the perfect supercell's, averaged over the defect's own symmetry.", "known_error": "On about 4×4×4 k-points the main method (PBEsol, or RPBE in Fe, Co and Ni) missed 63 measured volumes of solutes and vacancies in elemental metals by just over 25% of their mean size on average, with every clear sign right, which narrowly fails a mark that was set beforehand. It was worst in iron and for both vacancies that were checked, whose contractions came out about twice the measured ones. No compound was checked. The series' departures from straight lines depend on the k-mesh, and are unsure.", "definitions": "Strain and stress are positive in tension. The conventional cell's a lies along x and its b in the plane of x and y, and tensors are listed as xx, yy, zz, yz, xz and xy. The elastic dipole is minus the formation energy's slope in the strain, with the atoms' chemical potentials fixed. The relaxation volume is that energy's slope in the pressure, where 1 Å³ is 6.24 meV/GPa. It's the crystal's change of volume at a fixed number of sites. An atom's listed neighbours are only its nearest, and may leave out bonds that are over about a tenth longer. Under biaxial strain the crystal is a film on the named plane with a free face, and under uniaxial stress a bar along the named direction with free sides, both by linear elasticity.", "notes": [], "host_crystal": {"space_group": "Pm-3m", "a_b_c_Å": {"PBEsol": [2.862, 2.862, 2.862], "r²SCAN": [2.864, 2.864, 2.864], "RPBE": [2.916, 2.916, 2.916]}, "volume_per_atom_Å3": {"PBEsol": 11.72, "r²SCAN": 11.74, "RPBE": 12.4}, "bulk_modulus_GPa": {"PBEsol": 173, "r²SCAN": 176, "RPBE": 149}, "elastic_constants_in_PBEsol_GPa": {"C11": 225, "C12": 147, "C44": 128}}, "structure_in_PBEsol": {"point_group_within_0.04_Å": "m-3m", "in_words": "One Ti has 8 Ni at 2.48 Å, and lies on a site of Al, which in the perfect crystal has 8 neighbours at a mean 2.48 Å.", "nearest_atoms_Å": ["Ti 0.00 0.00 0.00", "Ni -1.43 -1.43 -1.43", "Ni -1.43 -1.43 1.43", "Ni 1.43 -1.43 -1.43", "Ni 1.43 -1.43 1.43", "Ni -1.43 1.43 -1.43", "Ni 1.43 1.43 -1.43", "Ni -1.43 1.43 1.43", "Ni 1.43 1.43 1.43"]}, "Bader_charges_and_volumes_in_PBEsol": "Ti +1.26 e and 9.4 Å³; the perfect host's Al +1.74 e and 6.2 Å³; the perfect host's Ni -1.74 e and 17.2 Å³", "elastic_dipole_eV": {"PBEsol": [3.2, 3.2, 3.2, 0.0, 0.0, 0.0], "r²SCAN": [3.7, 3.7, 3.7, 0.0, 0.0, 0.0], "RPBE": [3.2, 3.2, 3.2, 0.0, 0.0, 0.0]}, "relaxation_volume_Å3": {"PBEsol": 3.0, "r²SCAN": 3.4, "RPBE": 3.5}, "slopes_of_the_formation_energy": {"meV_per_%_of_biaxial_strain": {"(0 0 1)": {"PBEsol": -22, "r²SCAN": -27, "RPBE": -22}}, "meV_per_%_of_strain_under_uniaxial_stress": {"[1 0 0]": {"PBEsol": -7, "r²SCAN": -8, "RPBE": -7}}}, "agreement_of_the_methods": "Each of the defect's volumes and slopes has 3 methods. Of the 3 that aren't close to zero, they agree on every sign, and their range is a median 18% of the largest size.", "series_in_PBEsol": {"hydrostatic_pressure": {"volume_change_%": [-1.5, 0.0, 1.5], "pressure_GPa": [2.68, 0.0, -2.5], "defect": {"change_in_formation_energy_meV": [50, 0, -47], "mean_distance_from_Ti_to_its_8_nearest_Ni_Å": [2.472, 2.484, 2.496]}}, "biaxial_strain_on_(0 0 1)": {"strain_%": [-2.0, -1.0, 0.0, 1.0, 2.0], "stress_GPa": [-3.42, -1.75, 0.0, 1.86, 3.87], "volume_change_per_unit_strain": 0.69, "defect": {"change_in_formation_energy_meV": [54, 25, 0, -19, -31], "mean_distance_from_Ti_to_its_8_nearest_Ni_Å": [2.474, 2.479, 2.484, 2.49, 2.496]}}, "uniaxial_stress_along_[1 0 0]": {"strain_%": [-1.0, 0.0, 1.0], "stress_GPa": [-1.16, 0.0, 1.02], "volume_change_per_unit_strain": 0.21, "defect": {"change_in_formation_energy_meV": [8, 0, -6], "mean_distance_from_Ti_to_its_8_nearest_Ni_Å": [2.483, 2.484, 2.486]}}}, "run_times": ["PBEsol relaxation, in the DFT code (128 atoms): 22 s on 32 vCPUs (AMD EPYC).", "PBEsol relaxation and search for lower states of the perfect supercell, in the DFT code (128 atoms): 56 s on 32 vCPUs (AMD EPYC).", "PBEsol relaxation and search for lower states, in the DFT code (128 atoms): 89 s on 32 vCPUs (AMD EPYC).", "PBEsol relaxations and searches for lower states under strain of the perfect supercell, in the DFT code, 3 runs (128 atoms): 116 to 393 s each on 32 vCPUs (AMD EPYC).", "PBEsol relaxations and searches for lower states under strain, in the DFT code, 3 runs (128 atoms): 184 to 591 s each on 32 vCPUs (AMD EPYC).", "r²SCAN relaxation and search for lower states of the perfect supercell, in the DFT code (128 atoms): 123 s on 32 vCPUs (AMD EPYC).", "r²SCAN relaxation and search for lower states, in the DFT code (128 atoms): 202 s on 32 vCPUs (AMD EPYC).", "RPBE relaxation and search for lower states of the perfect supercell, in the DFT code (128 atoms): 76 s on 32 vCPUs (AMD EPYC).", "RPBE relaxation and search for lower states, in the DFT code (128 atoms): 99 s on 32 vCPUs (AMD EPYC)."]}